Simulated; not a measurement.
{"formula": "Ti3O3N2", "space_group": "Cm", "property": "refractive index and optical absorption", "method": {"name": "r²SCAN by independent particles, moved to HSE06's gap, without excitons, local fields, phonons or spin–orbit coupling", "program": "dft", "known_error": "In our tests on 54 crystals with direct gaps over 1.2 eV, it missed the refractive index measured below the gap by 3% on average, while Abbe numbers were about a quarter too high, and absorption near the edge was often only half the measured."}, "notes": ["The onsets share the error of HSE06's gap. In our tests on 25 oxides of early transition metals to which it gave 2 to 4 eV, HSE06 missed the measured gap, mostly an edge of absorption, by 0.4 eV on average, and was usually too wide.", "Coordinates of k are in the reciprocal axes of the conventional cell.", "The remaining notes are on the crystal's structure and ground state.", "The gap in r²SCAN is typically 20 to 30% too narrow, by our tests."], "values": {"refractive_index_at_long_wavelengths": 2.64, "electronic_permittivity": 6.98, "refractive_index_at_589_nm": 2.84, "refractive_index_at_589_nm_by_polarisation": {"at 5° from a": 2.62, "nearly perpendicular to the ab plane": 2.81, "along b": 3.07}, "birefringence_at_long_wavelengths": 0.307, "birefringence_at_589_nm": 0.442, "abbe_number": 9.5, "onset_of_direct_absorption_at_1_per_μm_eV": 2.97, "onset_above_band_gap_eV": 0.13, "onset_of_direct_absorption_at_10_per_μm_eV": 3.08, "direct_absorption_at_589_nm_per_μm": 0, "efficiency_of_an_ideal_solar_cell_0.5_μm_thick_by_direct_absorption_percent": 4.7}, "structure": {"cell": {"a": 9.694, "b": 3.821, "c": 9.836, "beta": 90.53}, "sites": [["Ti", "2a", 0, 0, 0], ["Ti", "2a", 0.0014, 0, 0.3748], ["Ti", "2a", 0.0543, 0, 0.6832], ["Ti", "2a", 0.6549, 0, 0.1916], ["Ti", "2a", 0.7138, 0, 0.4907], ["Ti", "2a", 0.7195, 0, 0.8739], ["O", "2a", 0.5389, 0, 0.0047], ["O", "2a", 0.6077, 0, 0.6855], ["O", "2a", 0.807, 0, 0.0492], ["O", "2a", 0.8089, 0, 0.3159], ["O", "2a", 0.8961, 0, 0.8117], ["O", "2a", 0.9017, 0, 0.5518], ["N", "2a", 0.0918, 0, 0.1791], ["N", "2a", 0.1591, 0, 0.8622], ["N", "2a", 0.1647, 0, 0.5137], ["N", "2a", 0.5487, 0, 0.3611]], "relaxed_in": "r²SCAN", "starting_structure": "a calculated one from the Alexandria database"}, "ground_state": {"method": "r²SCAN", "program": "dft", "energy_above_hull_meV_per_atom": 10, "magnetic_order": "none"}, "notes_on_the_results": {"notes": ["Every transition is moved up by 0.90 eV, which makes the least direct gap 2.97 eV, as in HSE06. The band gap in HSE06 is 2.84 eV, and without phonons nothing is absorbed between the two.", "The transition across r²SCAN's least direct gap, at a point near k = (0.32, 0, 0.02), is allowed: its Kane energy 2|p|²/m is 1.20 eV, as a mean over polarisations.", "Some polarisation reaches 1 per μm at 2.97 eV, and at 3.54 eV all of them do, a spread of 0.57 eV. The first polarisation lies along b and the last at 7° from a, 90° apart.", "Up to 10 eV, the mean ε₂, smoothed, has peaks of 3.1 at 3.2 eV, 10 at 4.3 eV and 7.6 at 8.7 eV.", "Sunlight (AM1.5G) offers 2.8 mA/cm² above the band gap of 2.84 eV, of which a film 500 nm thick on a mirror, with no reflection at its front, absorbs 2.0 by direct transitions. With only the radiative loss of a perfect absorber with that gap, a film's efficiency would be 4.7%."]}, "run_times": {"this_property": ["HSE06 single point with band energies (16 atoms, 81 k-points, bands at 4 k-points): 29 s on 16 vCPUs (AMD EPYC).", "r²SCAN single point with independent-particle optics, 2 runs (16 atoms, 80 k-points): 26 s (1 k-point for the optics, 53 empty bands) and 4.6 min (73 empty bands) on 4 vCPUs (AMD EPYC).", "Together these used 28 vCPU-minutes."]}}